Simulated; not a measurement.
{"formula": "WMoO4", "space_group": "Cmmm", "property": "lattice thermal conductivity", "of": {"temperature_K": 300}, "method": {"name": "the phonons' Boltzmann equation with three-phonon, four-phonon and isotope scattering but none by spins, and wave-like tunnelling between branches, on forces from r²SCAN+U", "program": "The DFT code, phono3py 4.13 and FourPhonon 1.3, with our own scripts for the force constants", "known_error": "In our test of r²SCAN near 300 K on 44 crystals that are bonded in three dimensions, it lay typically 13% above single crystals' measured values and 50% above polycrystals', and one in ten was off by a factor of 2. None of those was a metal or a magnet, or held hydrogen."}, "notes": ["W and Mo are ordered here on sites with like surroundings, over which a real sample may mix them at random. The conductivity is the ordered model's. Scattering by disorder is left out, so the disordered alloy's may be several times lower, above all where it mixes unlike masses.", "The conductivity is a mean over directions, for the perfect lattice as it is at 0 K, whether or not that survives to this temperature.", "The force constants were fitted to the forces in 156 randomly displaced supercells, with Born charges found by perturbation theory with PBEsol+U, on the crystal as relaxed in that.", "The forces are those of the ferromagnetic state that was calculated, at 0 K. Heat that the spins carry is left out, and so is their scattering of phonons. That scattering would lower the lattice's part, above all where the spins are disordered. In our test at 300 K, MnF₂, MnO and MnTe, and NiO and Fe₂O₃ with a U, came out at 0.7 to 1.4 times their measured conductivities, but Cr₂O₃ at 3.4 times.", "The strongest bonds set the cubic forces' share, which says little of a loosely held atom.", "The carriers' medians are weighted by the heat that each mode carries, and that of the free path needn't be the product of the other two. These medians follow whichever modes still carry the heat, so more scattering can raise them.", "The carriers' speed along a direction is only its part that way, and the figures that name no direction are of the mean.", "Branches are counted from the lowest at each wavevector.", "The phonons' mesh has 2,142 wavevectors, and a listed mode's share of the heat is that of all its equivalent wavevectors together. The modes nearest Γ also stand for the longer waves that the mesh misses, so their shares, and those of the lowest frequencies, depend on the mesh.", "Tunnelling between branches is in the conductivity, and is left out of the shares of the heat and of the medians. Tunnelling isn't calculated again for any figure in grains, with one isotope or without four-phonon scattering.", "The grains' walls are taken to scatter every phonon.", "The heat capacity and the diffusivity too are the vibrations' alone.", "Wavevectors q are in the reciprocal axes of the conventional cell.", "The values leave out spin–orbit coupling.", "The remaining notes are on the crystal's structure and ground state.", "The gap in r²SCAN+U may be too narrow, but a U on Mo or W can also open a gap in a crystal that is really a metal.", "The magnetic orders were compared without spin–orbit coupling, which is strong on W, and can change which is lowest.", "r²SCAN+U can choose the wrong magnetic order, or give one to a crystal that really has none."], "caution": "The crystal's structure or ground state is in some doubt; see the notes after the results.", "structure": {"cell": {"a": 6.56, "b": 6.687, "c": 3.222}, "sites": [["W", "2a", 0, 0, 0], ["Mo", "2c", 0.5, 0, 0.5], ["O", "4g", 0.2915, 0, 0], ["O", "4j", 0, 0.1844, 0.5]], "relaxed_in": "r²SCAN+U (U = 3 eV on W and 2.7 eV on Mo)", "starting_structure": "a calculated one from the Alexandria database"}, "values": {"conductivity_W_per_m_K": 39, "conductivity_by_axis_W_per_m_K": {"a": 26, "b": 27, "c": 66}, "isotopically_pure_conductivity_W_per_m_K": 41, "conductivity_in_100_nm_grains_W_per_m_K": 21, "lattice_thermal_diffusivity_mm2_per_s": 15, "isochoric_heat_capacity_MJ_per_m3_K": 2.62, "heat_carriers": {"median_free_path_nm": 70, "median_speed_km_per_s": 3.6, "median_lifetime_ps": 20, "percent_of_heat_capacity_that_carries_half_the_heat": 2.6}, "heat_carriers_along_the_best_direction": {"median_speed_km_per_s": 3.3, "median_lifetime_ps": 16, "percent_of_heat_capacity_that_carries_half_the_heat": 2.3}, "heat_carriers_along_the_worst_direction": {"median_speed_km_per_s": 2.4, "median_lifetime_ps": 20, "percent_of_heat_capacity_that_carries_half_the_heat": 0.83}, "frequency_below_which_heat_is_carried_cm-1": {"50%": 94, "90%": 238}, "percent_of_heat_by_frequency_cm-1": {"0 to 50": 21, "50 to 100": 34, "100 to 150": 22, "150 to 200": 9, "200 to 250": 5, "250 to 300": 4, "over 300": 5}, "percent_of_heat_by_branch": {"1": 30, "2": 27, "3": 23, "4": 5, "5": 4, "6": 3, "7 to 18": 8}, "modes_that_carry_the_most_heat": [{"branch": 2, "at": "q = (0, 0, 1/17)", "equivalent_wavevectors": 2, "frequency_cm-1": 25, "speed_km_per_s": 4.1, "lifetime_ps": 520, "percent_of_heat": 2.2}, {"branch": 3, "at": "q = (0, 0, 1/17)", "equivalent_wavevectors": 2, "frequency_cm-1": 48, "speed_km_per_s": 7.8, "lifetime_ps": 120, "percent_of_heat": 1.9}, {"branch": 1, "at": "q = (0, 1/7, 1/17)", "equivalent_wavevectors": 4, "frequency_cm-1": 29, "speed_km_per_s": 3.7, "lifetime_ps": 280, "percent_of_heat": 1.8}, {"branch": 3, "at": "q = (1/9, 1/7, 1/17)", "equivalent_wavevectors": 8, "frequency_cm-1": 70, "speed_km_per_s": 6.4, "lifetime_ps": 42, "percent_of_heat": 1.4}, {"branch": 3, "at": "q = (1/9, 0, 1/17)", "equivalent_wavevectors": 4, "frequency_cm-1": 64, "speed_km_per_s": 7.3, "lifetime_ps": 60, "percent_of_heat": 1.3}, {"branch": 2, "at": "q = (0, 1/7, 0)", "equivalent_wavevectors": 2, "frequency_cm-1": 21, "speed_km_per_s": 2.8, "lifetime_ps": 530, "percent_of_heat": 1.3}, {"branch": 1, "at": "q = (0, 0, 1/17)", "equivalent_wavevectors": 2, "frequency_cm-1": 17, "speed_km_per_s": 2.9, "lifetime_ps": 610, "percent_of_heat": 1.2}, {"branch": 1, "at": "q = (1/9, 0, 1/17)", "equivalent_wavevectors": 4, "frequency_cm-1": 21, "speed_km_per_s": 2.7, "lifetime_ps": 390, "percent_of_heat": 1.2}], "heat_capacity_weighted_anharmonic_linewidth_percent_of_frequency": 0.85, "cubic_forces_at_classical_thermal_displacements_percent_of_harmonic": 14, "four_phonon_percent_of_heat_carrying_phonons_scattering": 4, "tunnelling_percent_of_conductivity": 1}, "ground_state": {"method": "r²SCAN+U", "program": "dft", "energy_above_hull_meV_per_atom": 0, "magnetic_order": "ferromagnetic"}, "notes_on_the_results": {"notes": ["The conductivity would be 5% higher without four-phonon scattering, and 3% lower in the relaxation-time approximation.", "Our own correction for the longest sound waves, which phono3py's mesh samples poorly, gives 9% of the conductivity.", "A separate calculation of its harmonic spectrum, by frozen waves, found no imaginary mode at its own wavevectors.", "The remaining notes are on the crystal's structure and ground state.", "The gap depends on the magnetic order: on the k-points of the final runs in r²SCAN+U, an order with opposed spins at +17.7 meV per W or Mo atom has a gap about 1.1 eV wider than the given order's.", "A U works against bonds between atoms of Mo or W, and favours moments in their place: in our tests with r²SCAN, it removed the pairs of MoO₂'s measured structure, and took the real La₂Mo₂O₇ from 9 to 67 meV per atom above the hull. Here such atoms have moments and lie near enough to bond, so those moments, the structure and any gap may be false, and the crystal may seem more stable than it is."]}, "run_times": {"this_property": ["Drawing of randomly displaced supercells: 1 s on 4 vCPUs (AMD EPYC).", "r²SCAN+U single point, 160 runs (spin-polarised): from 15 s (18 atoms, 90 k-points) to 98 s (30 atoms, 60 k-points) on 16 vCPUs, summing to 84 min.", "PBEsol+U single point, 9 runs (6 atoms, spin-polarised): from 4 s (64 k-points, light settings) to 9 s (512 k-points) on 4 vCPUs (AMD EPYC), summing to 50 s.", "PBEsol+U search for the lowest filling of the orbitals, 2 runs (6 atoms, 45 k-points, spin-polarised, light settings): 2 to 20 s each on 4 vCPUs (AMD EPYC).", "PBEsol+U relaxation (6 atoms, 252 k-points, spin-polarised, 6 steps): 13 s on 4 vCPUs (AMD EPYC).", "PBEsol+U single point with band energies, 2 runs (6 atoms, 512 k-points, spin-polarised): 9 s (bands at 15 k-points) and 16 s (bands at 274 k-points) on 4 vCPUs (AMD EPYC).", "PBEsol+U DFPT permittivity and Born charges with their ground state (6 atoms, 512 k-points, 1,440-point non-uniform k-mesh for the field's response in a reduced basis, spin-polarised): 2.8 min on 16 vCPUs (AMD EPYC).", "phono3py and FourPhonon, phonon Boltzmann transport with three-phonon scattering and randomly sampled four-phonon processes, after a fit of force constants to given forces (6 atoms, 2,142 three-phonon q-points): 6.0 min on 16 vCPUs (AMD EPYC).", "Together these used 25 vCPU-hours."]}}